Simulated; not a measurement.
{"formula": "LaSiO3F", "space_group": "P-62c", "property": "elastic stiffness", "method": {"name": "r²SCAN, from the stresses under strains of about 1% with the atoms relaxed, at 0 K", "program": "dft", "known_error": "In our tests of r²SCAN on semiconductors and insulators without moments, the bulk modulus was typically 6% from the measured one (167 crystals), and the shear modulus 4%, mostly too high (57)."}, "notes": ["The constants are the independent ones, in Voigt's notation, with x along a and y in the plane of a and b.", "The first three moduli are a polycrystal's, as Hill's means of Reuss's and Voigt's bounds, and they give the sound speeds and the Debye temperature. The hydrostatic bulk modulus is a single crystal's, in the limit of zero pressure. The minimum conductivity is Cahill's estimate of what vibrations alone would carry in the same solid fully disordered, at high temperature, and isn't the crystal's.", "An elastically stable crystal can still have unstable vibrations.", "The remaining notes are on the crystal's structure and ground state.", "The gap in r²SCAN is typically 20 to 30% too narrow, by our tests."], "structure": {"cell": {"a": 7.082, "c": 10.892}, "sites": [["La", "6g", 0.3558, 0, 0], ["Si", "6h", 0.0468, 0.7751, 0.25], ["O", "6h", 0.2351, 0.0414, 0.25], ["O", "12i", 0.0772, 0.6815, 0.1232], ["F", "2a", 0, 0, 0], ["F", "4f", "1/3", "2/3", 0.5749]], "relaxed_in": "r²SCAN", "starting_structure": "a measured one from the Crystallography Open Database"}, "values": {"bulk_modulus_GPa": 113, "shear_modulus_GPa": 47.1, "young_modulus_GPa": 124, "poisson_ratio": 0.32, "elastically_stable": true, "elastic_constants_GPa": {"C11": 175, "C12": 94.1, "C13": 69.2, "C33": 205, "C44": 45.6}, "density_g_per_cm3": 4.93, "hydrostatic_bulk_modulus_GPa": 113, "bulk_modulus_bounds_GPa": [113, 113], "shear_modulus_bounds_GPa": [46.3, 47.9], "universal_anisotropy_index": 0.18, "bulk_over_shear_modulus": 2.41, "young_moduli_along_x_y_z_GPa": [119, 119, 170], "linear_compressibilities_along_x_y_z_per_TPa": [2.98, 2.98, 2.86], "longitudinal_sound_speed_km_per_s": 5.98, "transverse_sound_speed_km_per_s": 3.09, "mean_sound_speed_km_per_s": 3.46, "debye_temperature_K": 437, "minimum_lattice_thermal_conductivity_W_per_m_K": 1.2}, "ground_state": {"method": "r²SCAN", "program": "dft", "energy_above_hull_meV_per_atom": 0, "magnetic_order": "none"}, "run_times": {"this_property": ["r²SCAN relaxation in a fixed cell for the elastic constants, 5 runs (36 atoms, 48 k-points): from 9 s (1 step) to 51 s (5 steps) on 16 vCPUs (AMD EPYC), summing to 2.3 min."]}}